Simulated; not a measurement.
{"formula": "BiSiF7", "space_group": "P2_1", "property": "orbital make-up of the electronic states", "method": {"name": "r²SCAN, with Löwdin's projections of the states", "program": "our DFT code", "known_error": "In our tests on 61 crystals, our DFT code and VASP agreed within 0.05 eV on a centre and 1 point on a share nine times in ten, but another choice of orbitals often changes a share by 10 to 60% of itself, and typically moves a centre by 0.1 eV, or by 0.3 for an early metal's d and 0.7 for a metal's p."}, "notes": ["Our DFT code projects the states on free atoms' orbitals, made orthogonal by Löwdin's method, and our own script averages over energy, so counts and shares are approximate.", "A shell's centre is the mean energy of the middle 80% of its filled states, over all its element's atoms, and its marks are the means around their 10% and 90% points. Its count includes its share of the bonds, so a formally empty shell has one too.", "What a shell has below the lowest energy that is counted, as in the 2s bands of N, O and F, is left out, so its count can be short.", "Energies are from the valence-band top, and states are counted down to −12 eV, or −17 for Bi 6s. A shell may have gaps between its marks, so its centre is a mean and needn't be a level. Weight in a distant band can pull a mark far out, and the centre too.", "The shares of the highest filled and the lowest empty state are means over any states that are degenerate with them. Those within 0.3 eV can differ, since a flatter band nearby can outweigh that state.", "The rest of the states lies in shells that aren't named, such as most elements' outer s, or in no orbital, as between the atoms.", "These states are calculated without spin–orbit coupling, which would split Bi 6p.", "The remaining notes are on the crystal's structure and ground state.", "Without spin–orbit coupling, the gap in r²SCAN of a compound of Pb, Bi or Po can be far wider than the real one, as it is in PbTe and Bi₂Te₃.", "With spin–orbit coupling a gap in r²SCAN is usually too narrow, so it needn't be nearer the real one than the gap without."], "structure": {"cell": {"a": 5.915, "b": 5.185, "c": 7.864, "beta": 100.4}, "sites": [["Bi", "2a", 0.1689, 0, 0.1841], ["Si", "2a", 0.2996, 0.0233, 0.7174], ["F", "2a", 0.0681, 0.8357, 0.7176], ["F", "2a", 0.1031, 0.6301, 0.0387], ["F", "2a", 0.127, 0.2921, 0.7105], ["F", "2a", 0.2535, 0.0156, 0.5013], ["F", "2a", 0.3488, 0.0452, 0.9386], ["F", "2a", 0.4739, 0.7227, 0.2852], ["F", "2a", 0.4752, 0.7674, 0.732]], "relaxed_in": "r²SCAN", "starting_structure": "a guess, made by putting other elements into another crystal's structure, and relaxing or resizing it with learned potentials"}, "values": {"filled_shells": {"Bi 6s": {"electrons_per_atom": 1.9, "centre_eV": -6.47, "lower_mark_eV": -9.0, "upper_mark_eV": -0.4}, "Bi 6p": {"electrons_per_atom": 0.9, "centre_eV": -4.02, "lower_mark_eV": -6.0, "upper_mark_eV": -1.7}, "Si 3p": {"electrons_per_atom": 0.6, "centre_eV": -4.63, "lower_mark_eV": -5.3, "upper_mark_eV": -2.7}, "F 2p": {"electrons_per_atom": 5.6, "centre_eV": -2.36, "lower_mark_eV": -5.2, "upper_mark_eV": -0.7}}, "shares_within_0.3_eV_of_the_valence_band_top_percent": {"F 2p": 74, "Bi 6s": 21, "Bi 6p": 2, "the rest": 2}, "shares_within_0.3_eV_of_the_conduction_band_bottom_percent": {"Bi 6p": 77, "F 2p": 10, "the rest": 13}, "shares_of_the_highest_filled_state_percent": {"F 2p": 72, "Bi 6s": 24, "Bi 6p": 3, "the rest": 2}, "shares_of_the_lowest_empty_state_percent": {"Bi 6p": 75, "F 2p": 9, "the rest": 15}}, "ground_state": {"method": "r²SCAN", "program": "our DFT code", "energy_above_hull_meV_per_atom": 0, "magnetic_order": "none"}, "run_times": {"this_property": ["Our DFT code, r²SCAN single point with density of states (18 atoms, 100 k-points, 770-point k-mesh for the density of states): 59 s on 16 vCPUs (AMD EPYC)."]}}